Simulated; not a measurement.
{"formula": "HfTiSbP", "space_group": "P6_3mc", "property": "plasma frequency and Fermi velocity", "method": {"name": "r²SCAN", "program": "The DFT code and BoltzTraP2 26.3.1", "known_error": "In our tests on 28 metals, its plasma frequencies missed the measured ones by 13% in the median and were mostly too high, most of all in the magnets Fe and FeSn, at 1.7 and 2.6 times the measured."}, "notes": ["BoltzTraP2 interpolated the bands from 4884 irreducible k-points. The sums over the Fermi surface are at 300 K, without spin–orbit coupling. The plasma frequency is Drude's, unscreened. All electrons are taken to have one mean free path λ, which isn't calculated. Correlations that make electrons heavier are left out."], "values": {"plasma_frequency_eV": 2.28, "rms_fermi_velocity_1e5_m_per_s": 3.82, "resistivity_times_mean_free_path_1e-16_ohm_m2": 38.9, "lowest_plasma_frequency_eV": 2.04, "highest_plasma_frequency_eV": 2.39, "resistivity_times_mean_free_path_along_best_axis_1e-16_ohm_m2": 34.6, "resistivity_times_mean_free_path_along_worst_axis_1e-16_ohm_m2": 51.5}, "structure": {"cell": {"a": 3.725, "c": 12.836}, "sites": [["Hf", "2b", "1/3", "2/3", 0], ["Ti", "2b", "1/3", "2/3", 0.2968], ["Sb", "2b", "1/3", "2/3", 0.6547], ["P", "2a", 0, 0, 0.3917]], "relaxed_in": "r²SCAN", "starting_structure": "a calculated one from the Open Quantum Materials Database"}, "ground_state": {"method": "r²SCAN", "program": "dft", "energy_above_hull_meV_per_atom": 2, "magnetic_order": "none"}, "notes_on_the_results": {"notes": ["The plasma frequency is 2.39 eV in the ab plane and 2.04 along c, with a root mean square of 2.28. On their own k-mesh, these sums have 0.26 states per eV and atom at the Fermi level.", "The resistivity times λ is 34.6 × 10⁻¹⁶ Ω m² in the ab plane and 51.5 along c, with a harmonic mean of 38.9."]}, "run_times": {"this_property": ["r²SCAN single point with band energies, 2 runs (8 atoms, 363 k-points): 22 s (bands at 60 k-points) and 31 s (bands at 108 k-points) on 4 vCPUs (AMD EPYC).", "r²SCAN single point with band energies, 11 runs (8 atoms, 363 k-points): from 17 s (bands at 325 k-points) to 57 s (bands at 1,628 k-points) on 16 vCPUs (AMD EPYC), summing to 5.6 min.", "BoltzTraP2, band interpolation and Boltzmann transport, 5 runs (8 atoms): from 4 s (8 bands, 108 irreducible k-points) to 43 s (9 bands, 1,800 irreducible k-points) on 4 vCPUs (AMD EPYC), summing to 66 s.", "BoltzTraP2, band interpolation and Boltzmann transport (8 atoms, 9 bands, 4,884 irreducible k-points): 2.2 min on 32 vCPUs (Intel Xeon).", "Together these used 2.8 vCPU-hours."]}}